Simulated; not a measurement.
{"formula": "Ag2(NO3)Br", "space_group": "Pnma", "property": "point defect", "of": {"defect": "C on O's site", "site_is_one_of": [["O", "4c", 0.2882, 0.25, 0.7102], ["O", "8d", 0.0719, 0.0363, 0.6178]]}, "method": {"name": "r²SCAN supercell at one k-point, searched from several starting structures in PBEsol, corrected for its size, and set against HSE06's band edges", "program": "VASP 6.6.1, with our DFT code for the band edges and the permittivity, and pydefect 0.10.1 for the correction", "known_error": "Twenty-four acceptors' levels were 0.26 eV from measured ones on average, and mostly too deep; formation energies were 0.5 eV off for Schottky and Frenkel pairs, nearly all in halides, and a like calculation of neutral oxygen vacancies was 0.8 eV off."}, "notes": ["Only the nearest neighbours are listed, so longer bonds may be left out.", "The remaining notes are on the crystal's structure and ground state.", "r²SCAN puts Cu's and Ag's filled d levels too high, so such a compound's gap is typically 0.8 to 1.5 eV too narrow, and can close."], "caution": "Some of these results are doubtful; see the notes after them.", "structure": {"cell": {"a": 6.734, "b": 5.08, "c": 13.001}, "sites": [["Ag", "4c", 0.1399, 0.25, 0.2486], ["Ag", "4c", 0.2599, 0.25, 0.9733], ["N", "4c", 0.1456, 0.25, 0.6489], ["Br", "4c", 0.3885, 0.25, 0.4105], ["O", "4c", 0.2882, 0.25, 0.7102], ["O", "8d", 0.0719, 0.0363, 0.6178]], "relaxed_in": "r²SCAN", "starting_structure": "a measured one from the Crystallography Open Database"}, "values": {"stable_charges": null, "transition_levels": null, "formation_energy_with_fermi_level_at_valence_band_top_eV": null, "formation_energy_with_fermi_level_in_mid_gap_eV": null}, "ground_state": {"method": "r²SCAN", "program": "our DFT code", "energy_above_hull_meV_per_atom": 0, "magnetic_order": "none"}, "notes_on_the_results": {"notes": ["By its imaginary polar vibration the perfect crystal would distort at 0 K, and these numbers are for the undistorted form.", "Charges from 0 to −4 were calculated, in a supercell of 112 atoms whose images lie 12.2 Å apart. There, at one mean-value k-point, away from Γ, VASP relaxed 20 defect structures with PBEsol, and then, with r²SCAN, the best at each charge that the defect held. A relaxation stops, often at its first step in the second functional, once it is predicted to gain under 4 meV more in the first or 8 meV in the second, and that gain is counted. One that runs out of steps may have up to 50 meV left. The size correction (after Kumagai and Oba) uses a static permittivity taken as 9.4 to 9.7 by axis. In our DFT code's perturbation theory with r²SCAN a polar vibration is imaginary, at 61i cm⁻¹, so the crystal has no static permittivity of its own, and that vibration is taken as real and very soft.", "The band edges are HSE06's, by our DFT code, 3.1 eV apart. Aligned by the mean electrostatic potential, HSE06's valence-band top lies 0.68 eV below r²SCAN's, and its conduction-band bottom 0.43 eV above r²SCAN's, whose gap is 2.01 eV with the supercell's settings. Unless it is said below, a deep level stays put while those edges move, so its depth changes by that edge's shift.", "The defect's levels aren't settled, since at a charge of −4 a run didn't finish or didn't settle.", "The study goes on without counting those runs of the defect, so none of the numbers below is settled. That leaves no calculated state at a charge of −4, though one there may be stable. It may lie far lower, so any formation energy below may be far too high, and any charge beyond those that were calculated is a guess. As the Fermi level rises through the gap, the defect's charge goes from 0 to −1, then −2. (0/−1) lies 1.44 eV above the valence-band top and 1.68 eV below the conduction-band bottom. (−1/−2) lies 2.69 eV above the valence-band top and 0.43 eV below the conduction-band bottom.", "At a charge of −2, it has 1 N at 1.30 Å, where O had 1 N at 1.25 Å, and lies 0.5 Å off the site, and 2 Ag atoms have moved 1.4 to 1.6 Å off their sites. At a charge of −1, with one unpaired electron and 47% of the atoms' spin on one C and one Ag, it has 1 N at 1.29 Å, where O had 1 N at 1.25 Å, and one Ag atom has moved 1.3 Å towards the defect's site. At a charge of 0, it has 1 N at 1.30 Å, where O had 1 N at 1.25 Å, and one Ag atom has moved 1.2 Å towards the defect's site.", "Formation energy, not settled: 8.10 eV with the Fermi level in mid-gap (8.21 eV at the valence-band top and 6.10 eV at the conduction-band bottom), with chemical potentials, counted from the elements at 0 K, of −4.30 eV for C and −0.18 eV for O, in equilibrium with solid AgO from the Materials Project, solid Ag₂O from the Materials Project and solid Ag₂CO₃ from the Materials Project. By these energies the crystal can't form from Br₂, N₂ and O₂ at 1000 K and 1 bar (−1.08 eV for Br, −1.03 eV for N and −1.10 eV for O), so the growth that needs the least of those gases is taken, whether or not it is the best.", "At a charge of 0 the defect can capture an electron from the conduction-band bottom, which frees 1.68 eV. Its luminescence isn't settled, since its levels aren't, so these numbers are only for information. The atoms then move, by 9.3 amu^½ Å in mass-weighted distance, and give 0.68 eV to phonons, so the emission peaks at 1.00 eV. Of that relaxation, 0.22 eV is the correction for the cell's size, mostly for the ions' polarisation beyond it. The motion and its forces are only those within the cell. By the forces that set off that motion, the phonons' mean energy is 41 meV, and so the Huang–Rhys factor is 16. That makes the band 0.39 eV wide at half its height in the cold, and 0.48 eV at 300 K. The two states' parabolas cross 0.37 eV up, which is the classical barrier to capture without light. Any error in HSE06's gap passes into these energies.", "At a charge of −4 at least one starting structure didn't settle, or rearranged the whole cell, and is left out. It didn't settle on every site, so a lower one may have been missed. No run was made at a positive charge, since the search stops where PBEsol shows no level of the defect's own for more holes, so such a state isn't ruled out. Not every starting structure settled in the search for a distortion that traps a hole at a charge of −2, so a lower state at a charge of −1 may have been missed.", "These further numbers aren't settled. At a charge of −1 the search for a trapped hole found one that is bound by 2.35 eV, but its level reached the gap's other edge, where this method can't follow it. The distortion that traps the hole costs 0.50 eV, so that its light would peak at 0.28 eV."]}, "run_times": {"this_property": ["Our DFT code, r²SCAN single point (28 atoms, 24 k-points): 21 s on 4 vCPUs (AMD EPYC).", "Our DFT code, r²SCAN single point (28 atoms, 80 k-points): 11 s on 16 vCPUs (AMD EPYC).", "Our DFT code, HSE06 single point with band energies (28 atoms, 30 k-points, bands at 3 k-points): 4.2 min on 16 vCPUs (AMD EPYC).", "Our DFT code, r²SCAN single point with band energies (28 atoms, 64 k-points, bands at 4 k-points): 11 s on 16 vCPUs (AMD EPYC).", "Our DFT code, r²SCAN DFPT Γ-point phonons, permittivity and Born charges with their ground state (28 atoms, 32 k-points, further k-points of its own for the field's response): 2.0 min on 16 vCPUs (AMD EPYC).", "pydefect, finite-size charge corrections, 49 runs: 2 to 12 s each on 4 vCPUs, summing to 4.4 min.", "Its runs, timed or not, include those on the perfect crystal, and any on an element, but not those behind its hull of competing phases."]}}